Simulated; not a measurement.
{"formula": "Ag2CoF6", "space_group": "P4_2/mnm", "property": "orbital make-up of the electronic states", "method": {"name": "r²SCAN+U (U = 2.3 eV on Co), with Löwdin's projections of the states", "program": "our DFT code", "known_error": "In our tests on eleven compounds of Cr to Ni, VASP's U, which acts on other orbitals than our DFT code's, gave the d states 1 to 9 points more of the valence edge, in one made the lowest empty state another band's, and moved the d states' centre up by up to 0.4 eV and the anion's p down by up to 0.6 in the five where those were compared, while another choice of orbitals often changes a share by 10 to 60% of itself."}, "notes": ["Our DFT code projects the states on free atoms' orbitals, made orthogonal by Löwdin's method, and our own script averages over energy, so counts and shares are approximate.", "A shell's centre is the mean energy of the middle 80% of its filled states, over all its element's atoms, and its marks are the means around their 10% and 90% points. Its count includes its share of the bonds, so a formally empty shell has one too.", "What a shell has below the lowest energy that is counted, as in the 2s bands of N, O and F, is left out, so its count can be short.", "Energies are from the Fermi level, and states are counted down to −12 eV. A shell may have gaps between its marks, so its centre is a mean and needn't be a level. Weight in a distant band can pull a mark far out, and the centre too.", "The U lowers the filled states of the shell that it acts on and raises the empty ones, so these figures depend on its size.", "Densities of states are of both spins, and are converged to about 5%, except beside narrow peaks and in dips. Those at the Fermi level are averaged over about 0.1 eV, so beside a steep edge they take in its tail.", "The rest of the states lies in shells that aren't named, such as most elements' outer s, or in no orbital, as between the atoms. Most metals' empty p shells aren't projected on, so their neighbours' counts and shares take in part of that weight.", "The remaining notes are on the crystal's structure and ground state.", "r²SCAN+U can choose the wrong magnetic order, or give one to a crystal that really has none."], "caution": "The crystal's structure or ground state is in some doubt; see the notes after the results.", "values": {"filled_shells": {"Ag 4d": {"electrons_per_atom": 9.6, "centre_eV": -1.88, "lower_mark_eV": -4.4, "upper_mark_eV": -0.7}, "Co 3d": {"electrons_per_atom": 6.6, "centre_eV": -5.78, "lower_mark_eV": -7.9, "upper_mark_eV": -2.3}, "F 2p": {"electrons_per_atom": 5.7, "centre_eV": -4.09, "lower_mark_eV": -6.0, "upper_mark_eV": -2.0}}, "states_at_the_fermi_level_per_eV_per_atom": 0.4, "mean_states_per_eV_per_atom_in_ranges_from_the_fermi_level": {"−1.5 to 0 eV": 0.63, "−0.3 to 0 eV": 0.31, "0 to 0.3 eV": 0.36, "0 to 1.5 eV": 0.23}, "shares_at_the_fermi_level_percent": {"Ag 4d": 66, "F 2p": 30, "Co 3d": 1, "the rest": 2}, "states_at_the_fermi_level_per_eV_per_atom_of_its_element": {"Ag 4d": 1.2, "Co 3d": 0.054, "F 2p": 0.18}}, "structure": {"cell": {"a": 4.931, "c": 10.278}, "sites": [["Ag", "4e", 0, 0, 0.3369], ["Co", "2a", 0, 0, 0], ["F", "4f", 0.2638, 0.2638, 0], ["F", "8j", 0.3114, 0.3114, 0.3574]], "relaxed_in": "r²SCAN+U (U = 2.3 eV on Co)", "starting_structure": "a guess, made by putting other elements into another crystal's structure, and relaxing or resizing it with learned potentials"}, "ground_state": {"method": "r²SCAN+U", "program": "our DFT code", "energy_above_hull_meV_per_atom": 24, "magnetic_order": "ferrimagnetic", "kind_of_order_is_decided_in_this_method": false}, "notes_on_the_results": {"notes": ["Within 1.5 eV of the Fermi level the density of states, per eV and atom and averaged over about 0.1 eV, is highest (1.85) at the lower end of that range. Unaveraged, it is under 0.002, as in a gap or a very light band, from about +0.38 to +0.83 eV.", "The remaining notes are on the crystal's structure and ground state.", "Learned potentials relaxed some other structures of this formula and put them higher, and DFT didn't calculate them, so one may still be lower.", "The magnetic order is undecided, since the lowest states are too close to rank with confidence.", "The electrons with a U may settle in several states, and this is the lowest that a search found in this cell.", "The crystal comes out as a metal with its U, which suits insulators: a U favours moments, and an order of charges or orbitals that would open a gap can be missed."]}, "run_times": {"this_property": ["Our DFT code, r²SCAN+U single point with density of states (18 atoms, 196 k-points, 1,183-point k-mesh for the density of states, spin-polarised): 61 s on 16 vCPUs (AMD EPYC)."]}}